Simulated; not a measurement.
{"formula": "Sr3YMg4", "space_group": "P4/mmm", "property": "magnetic ground state among collinear orders", "method": {"name": "r²SCAN", "program": "dft", "known_error": "On metals with no moment on V to Ni or in an f shell in our tests, it told rightly whether a magnet has a net moment or is an antiferromagnet in 4 of 7, gave moments to 7 of 18 that have no magnetic order, and made weak magnets' moments several times too large. Its competing phases and elements may have used any of our builds. Put on one zero, their energies agreed within 0.13 meV per atom in nine of ten, but about one magnetic run in fifty ended in another state."}, "notes": ["The moments are spins alone, and a site's is that within a sphere whose radius is about 0.4 of its atom's shortest bond."], "caution": "Some of these results are doubtful; see the notes after them.", "structure": {"cell": {"a": 4.054, "c": 16.708}, "sites": [["Sr", "1a", 0, 0, 0], ["Sr", "2g", 0, 0, 0.2632], ["Y", "1b", 0, 0, 0.5], ["Mg", "2h", 0.5, 0.5, 0.1298], ["Mg", "2h", 0.5, 0.5, 0.3978]], "relaxed_in": "r²SCAN", "starting_structure": "a calculated one from the Alexandria database"}, "values": {"magnetic_order": "ferromagnetic", "kind_of_order_is_decided_in_this_method": false, "net_moment_μB_per_formula_unit": 0.22, "magnetisation_T": 0.01, "site_moments_μB": {"Y": 0.12}, "spin_polarisation_at_fermi_level_percent": -7, "list_of_orders": [{"order": "parallel spins", "energy_meV_per_magnetic_atom": 0}, {"order": "no moments", "energy_meV_per_magnetic_atom": 12.4}]}, "ground_state": {"method": "r²SCAN", "program": "dft", "energy_above_hull_meV_per_atom": 41}, "notes_on_the_results": {"notes": ["By their coarse meshes of k-points, the list's energies can be several meV off.", "The polarisation is averaged over about 0.1 eV, and is negative since it favours the minority spin.", "The magnetic order is undecided, since a rougher run with opposed spins, which are slight within the atomic spheres, ended near or below parallel spins and wasn't followed up. The values are for the lowest of the other states. DFT often gives a metal weak moments that the real one lacks, so this one's may not be real.", "No state is clearly lower than this one, of those found from five collinear starts. The list's distances and energies, per Y, are from rougher runs with fewer k-points, on the structure relaxed from parallel spins. With the full k-points, and relaxed only where that promised a gain, the best other state lies 10.2 meV per Y higher. One rougher run, whose opposed spins are slight within the atomic spheres, ended 0.3 meV per Y below parallel spins, and isn't counted among the other states. So parallel spins may lead by less or not at all."]}}